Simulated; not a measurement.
{"formula": "CeRu2B2", "space_group": "Fddd", "property": "electric field gradients and quadrupole couplings", "method": {"name": "r²SCAN", "program": "dft", "known_error": "In our tests on 74 crystals, none a known magnet or with a U, 83 quadrupole couplings lay typically 10% from the measured ones, but small ones can be far off, and in four salts with nearly degenerate d orbitals Fe's Mössbauer splittings were mostly 1.6 to 3 times too large."}, "notes": ["The gradients are for atoms at rest. Vzz is the tensor's principal value of largest size. A coupling is the size of eQVzz/h, for the isotope's tabulated quadrupole moment Q (Stone, IAEA, INDC(NDS)-0833, 2021).", "Spin–orbit coupling is left out, which can move the gradients at and beside Ce. In our tests it moved some heavy elements' by next to nothing, and Bi's in Bi₂Se₃ by over half.", "The gradients are those of the magnetic state, whose order, uneven filling of the orbitals or slight distortion can give a site a gradient or an asymmetry that the structure's symmetry forbids. Where it makes a site's atoms differ, the largest is given. An NQR line leaves out the hyperfine field of that order, which would split it.", "The remaining notes are on the crystal's structure and ground state.", "r²SCAN leaves the 4f electron of trivalent Ce at the Fermi level, which can make an insulator a metal. A partly filled 4f shell has several states in r²SCAN, and a calculation can end in one that is up to 0.1 eV per atom above the lowest.", "r²SCAN can give a metal moments that are too large, or that the real one lacks, and can choose the wrong order."], "caution": "Some of these results are doubtful; see the notes after them.", "structure": {"origin_choice": 2, "cell": {"a": 6.52, "b": 8.995, "c": 10.015}, "sites": [["Ce", "8a", 0.125, 0.125, 0.125], ["Ru", "16g", 0.125, 0.125, 0.4876], ["B", "16f", 0.125, 0.4432, 0.125]], "relaxed_in": "r²SCAN", "starting_structure": "a measured one from the Crystallography Open Database"}, "values": {"sites": {"Ce": {"Vzz_1e21_V_per_m2": null}, "Ru": {"Vzz_1e21_V_per_m2": 13.2, "asymmetry": 0.45, "isotope": "101Ru", "quadrupole_coupling_size_MHz": 147, "highest_NQR_line_MHz": 42.5}, "B": {"Vzz_1e21_V_per_m2": -1.05, "asymmetry": 0.78, "Vzz_axis": "at 19° to its shortest bond (to Ru)", "isotope": "11B", "quadrupole_coupling_size_MHz": 1.03, "highest_NQR_line_MHz": 0.563}}}, "ground_state": {"method": "r²SCAN", "program": "dft", "energy_above_hull_meV_per_atom": 0, "magnetic_order": "antiferromagnetic"}, "notes_on_the_results": {"notes": ["In 10²¹ V/m², Vzz comes out as +2.79 (asymmetry 0.14) at Ce. That isn't given as a value, since the f shell may be partly filled, and this calculation can't be relied on for which of its orbitals are filled.", "By Löwdin's projections, B's p orbital along the axis of Vzz holds 0.91 electrons, and the two across it 0.79 each on average. These counts move charge from anions to cations, so they compare only between sites with like neighbours, and to about 0.03 electron. In our tests an imbalance of under 0.2 electron followed the gradient poorly.", "At Ru, a coarser mesh of k-points may change the gradient by up to a quarter, or by 0.04 × 10²¹ V/m² where it is small.", "The remaining notes are on the crystal's structure and ground state.", "The crystal's relaxation began in space group F222 with 10 atoms in the primitive cell, and ended within 0.03 Å of the higher symmetry of space group Fddd."]}, "run_times": {"this_property": ["r²SCAN relaxation, with its SCF unconverged (40 atoms, 180 k-points, spin-polarised): 75 min on 16 vCPUs (AMD EPYC).", "r²SCAN relaxation, with its SCF unconverged (40 atoms, 180 k-points, spin-polarised): 7.3 min on one H100 GPU.", "r²SCAN relaxation, out of memory (40 atoms, 180 k-points, spin-polarised): 15 s on 32 vCPUs (AMD EPYC).", "r²SCAN single point with electric field gradients, with its SCF unconverged, 2 runs (20 atoms, spin-polarised): 14 min (288 k-points) and 29 min (660 k-points) on 16 vCPUs (AMD EPYC).", "r²SCAN single point with electric field gradients, 2 runs (20 atoms, spin-polarised): 10 min (288 k-points) and 15 min (660 k-points) on 32 vCPUs (AMD EPYC).", "r²SCAN single point, with its SCF unconverged (20 atoms, 360 k-points, spin-polarised): 16 min on 16 vCPUs (AMD EPYC).", "r²SCAN single point (20 atoms, 360 k-points, spin-polarised): 23 min on 32 vCPUs (AMD EPYC).", "Together these used 61 vCPU-hours and 7.3 min of an H100."]}}